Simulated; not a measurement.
{"step": "Ru(Me-amd)(CO)2* → Ru(CO)2* + Me-amd*", "abbreviations": {"Me-amd": "N,N'-dimethylacetamidinate, C4H9N2"}, "face": "RuAl(100)", "about": "Part of a network of reactions for the thermal atomic layer deposition of RuAl on itself. The slab was cut from the crystal at rev-vdW-DF2's lattice (a = 2.993 Å), and is 8.8 Å thick, with its lowest 57% of atoms held and Al outermost. In rev-vdW-DF2 it had the lowest surface energy of 8 endings of 5 low-index faces that aren't polar, each in its smallest cell, at chemical potentials midway between those of the film's equilibria with its two neighbouring solids. In rev-vdW-DF2's tests of this slab with Cl, CO and an adatom, a finer k-mesh than the energies' moved an energy of adsorption by up to 0.02 eV (0.9%), a wider cell (where the site was the same) by 0.02 eV (0.9%), and more held layers by 0.02 eV (1.2%), where the percentages are of those energies' mean size.", "method": "Plane-wave PAW DFT in our DFT code. rev-vdW-DF2 made the structures and vibrations, from starts that learned potentials proposed, and r²SCAN+rVV10, optB88-vdW and RPBE are single points on those structures. optB88-vdW is close kin to rev-vdW-DF2, so their agreement shows little, and RPBE has no dispersion, so it binds large fragments too weakly. A star marks what is adsorbed. Each fragment is alone in its cell on a clean face, where a film that grows is crowded and rough. Energies are electronic, with no zero-point energy unless they say so. The slab is Al72Ru54, with its lowest 72 atoms held, in a cell of 1.61 nm² by 27.5 Å, with a dipole correction. Its k-mesh is 2×2 shifted for structures and 3×3 for energies, which are extrapolated from a Gaussian smearing of 0.2 eV. Each energy had a search for lower electronic states. rev-vdW-DF2's also tested for a magnet, and the other methods have spin only where it found one. Wavenumbers are with the slab held still, so by the reduced mass the stretch of a bond to one of its atoms is too low, by up to about half where that atom is much the lighter. Reactants and products are each at their lowest found, and apart, from runs that aren't among those timed here. Atoms count as bonded within 1.22 times the sum of their covalent radii plus 0.1 Å, and hollows of different stacking aren't told apart.", "search": "The learned potential PET-MAD began 32 scans, and refined the lowest, which it also tried at 24 other places. Another learned potential climbed from 32 copies of the lowest tops. DFT tried 2 of the lowest paths, and a lower one may exist. Moves between sites and conformers are taken to be faster than the step. One calculator jumped between all these structures, which is the likely cause of any warning on its trajectory's energy.", "known_errors": ["Against 15 barriers of small molecules on Ru, Rh, Ir and NiAl, derived from measurements (three are those of functionals that match molecular beams, one of them RPBE), the mean absolute error was 0.41 eV (46% of the mean size) in rev-vdW-DF2, 0.50 (55%) in r²SCAN+rVV10, 0.35 (39%) in optB88-vdW and 0.16 (18%) in RPBE. On average rev-vdW-DF2 put the 7 from the gas 0.56 eV (77%) too low, the 5 splittings on the surface 0.29 eV (31%) too low and the 3 recombinations 0.28 eV (22%) too high. In rev-vdW-DF2, 29 differences between them of over 0.2 eV (0.87 on average) were 58% off, and 86% had the right sign. So rev-vdW-DF2 missed our pass mark (0.2 eV and 25%, with differences under 50% off and 85% right in sign). RPBE met it. Trends between faces are barely tested. No measured case had a halogen, a precursor or a large ligand, or was on Mo or a silicide.", "In all 26 whole reactions that were checked against tabulated enthalpies (of metal halides, carbonyls and RuO₄), all four methods put the way from the gaseous precursor to the film too far uphill, by a mean 1.6 to 1.9 eV a molecule (47% to 57% of the mean size). Their spread doesn't show this error, and how it's shared among the steps is unknown.", "A random 162 steps were searched again on PET-MAD alone, about three times as hard and from another seed. In rev-vdW-DF2 its top was over 0.1 eV lower (about 14% of a typical barrier) in 24, and that much higher in 11. Only 10 of the lower ones were converged saddles that lead to the products, and those were at most 0.5 eV lower.", "As a test of the program alone, VASP made r²SCAN+rVV10 single points on the same structures for 1099 steps of smaller fragments without spin. Its barriers differed from our DFT code's by a mean 0.004 eV (0.6% of their mean size), and by at most 0.03."], "outcome": "On the lowest proposed path DFT found no saddle, and its start relaxed straight to the products. The top is no stationary point: DFT relaxed it with its reacting coordinates held where PET-MAD's path was highest, and with springs on any other bond within the adsorbate that was about to part.", "top_above_the_reactants_eV": {"r²SCAN+rVV10": 0.28, "optB88-vdW": -0.1, "RPBE": -0.5}, "reaction_energy_eV": {"rev-vdW-DF2": -0.67, "r²SCAN+rVV10": -0.43, "optB88-vdW": -0.8, "RPBE": -1.46, "range": "1.03 eV, 123% of their mean size (0.37 eV without RPBE)", "signs": "agree"}, "rates": {"about": "By transition-state theory, at kT/h over the highest in free energy of the top and the two sides, with no tunnelling, diffusion or count of equivalent paths. Where two fragments meet, a constant is per site, and is to be multiplied by both coverages. The adsorbate's atoms vibrate harmonically on a rigid slab, with imaginary modes and those under 50 cm⁻¹ raised to that, which understates the entropy of what is loosely bound.", "°C": [200, 300, 400], "forward": {"rev-vdW-DF2_zero_point_change_to_the_top_eV": -0.01, "rev-vdW-DF2_prefactor_over_the_top_at_300_°C_per_s": "9.4e+13", "log10_rate_constant_per_s": {"rev-vdW-DF2": [13.0, 13.1, 13.1], "r²SCAN+rVV10": [11.0, 11.6, 12.0], "optB88-vdW": [13.0, 13.1, 13.1], "RPBE": [13.0, 13.1, 13.1], "range": [2.0, 1.5, 1.1], "range_without_RPBE": [2.0, 1.5, 1.1]}}, "backward": {"rev-vdW-DF2_zero_point_change_to_the_top_eV": 0.0, "rev-vdW-DF2_prefactor_over_the_top_at_300_°C_per_s": "8.1e+11", "log10_rate_constant_per_s": {"rev-vdW-DF2": [3.8, 5.1, 6.0], "r²SCAN+rVV10": [4.3, 5.7, 6.6], "optB88-vdW": [2.4, 3.9, 5.0], "RPBE": [-4.6, -1.9, 0.0], "range": [8.9, 7.6, 6.6], "range_without_RPBE": [1.9, 1.8, 1.6]}}}, "in_rev-vdW-DF2": {"apart": {"Ru(Me-amd)(CO)2*": "Ru to 4 Al and 1 Ru; N to 1 Al (×2); C to 4 Al and 1 Ru; O to 2 Al", "Ru(CO)2*": "Ru to 4 Al and 1 Ru", "Me-amd*": "N to 1 Al (×2)"}, "along_the_path": {"top": {"eV_against_the_top_on_the_structures_mesh": 0.0, "parting_Ru1–N6_Å": 3.5, "bonded": "Ru to 4 Al and 1 Ru; N to 2 Al; N to 1 Al"}, "after": {"eV_against_the_top_on_the_structures_mesh": -0.39, "parting_Ru1–N6_Å": 2.87, "bonded": "Ru to 4 Al and 1 Ru; N to 1 Al (×2)"}}, "at_the_top": {"bonds_to_the_slab_Å": {"Ru1–Al(s)": [2.47, 2.55, 2.57, 2.66], "Ru1–Ru(s)": [2.94], "N6–Al(s)": [2.12, 2.47], "N12–Al(s)": [1.98]}, "own_bonds_Å": {"C2–N6": 1.48, "N6–C7": 1.36, "C7–C8": 1.51, "C7–N12": 1.34, "N12–C13": 1.47, "Ru1–C17": 1.89, "C17–O18": 1.17, "Ru1–C19": 1.89, "C19–O20": 1.18}, "bader_charge_e": -2.91, "bader_charges_e": {"Ru1": -0.99, "C2": 0.29, "N6": -1.34, "C7": 0.96, "C8": 0.01, "N12": -1.35, "C13": 0.31, "C17": 0.69, "O18": -1.15, "C19": 0.69, "O20": -1.16}, "work_function_eV": {"clean": 3.39, "with_it": 3.82}, "d_band_centre_of_the_bonded_atoms_when_clean_eV": -1.23, "largest_move_of_a_slab_atom_Å": 0.27, "wavenumbers_cm-1": "15 31 47 52 74 78 95 113 123 131 143 157 190 216 217 237 282 319 359 361 391 449 455 493 499 512 519 570 597 806 947 999 1013 1076 1082 1100 1109 1136 1322 1352 1371 1400 1409 1425 1433 1438 1450 1464 1483 1841 1866 2903 2912 2950 2975 2981 2996 3011 3031 3065", "structure_Å": "Ru1 0.00 0.00 1.62; C2 2.95 1.84 2.75; H3 2.44 1.50 3.66; H4 3.76 2.53 3.03; H5 2.22 2.41 2.16; N6 3.42 0.71 1.92; C7 4.18 -0.21 2.58; C8 4.73 0.14 3.94; H9 5.65 -0.41 4.17; H10 4.95 1.21 4.02; H11 3.99 -0.09 4.72; N12 4.45 -1.41 2.06; C13 5.07 -2.41 2.94; H14 6.15 -2.23 3.09; H15 4.57 -2.45 3.92; H16 4.96 -3.39 2.46; C17 -0.03 -1.52 2.75; O18 -0.03 -2.39 3.54; C19 -0.34 1.51 2.70; O20 -0.60 2.39 3.43; Ru(s) 0.14 0.01 -1.32; Al(s) 0.12 2.08 0.10; Al(s) 2.28 0.11 0.24; Al(s) -1.97 0.00 0.12; Al(s) 0.12 -2.07 0.13; Al(s) 4.31 2.01 0.02; Al(s) 4.32 -1.98 0.17"}}, "notes": ["Whatever has over nine atoms other than H is in a wider cell than the rest. Each energy is taken against its own cell's clean slab.", "In optB88-vdW, RPBE the top lies below the reactants or the products, so the barrier is only the rise to the higher of those."], "run_times": ["a search for a fragment's poses with the learned potential PET-MAD (146 atoms): 1,004 s on 16 vCPUs (AMD EPYC).", "a search for a step's saddles with the learned potential PET-MAD (146 atoms): 1,719 s on 16 vCPUs (AMD EPYC).", "rev-vdW-DF2 search for a saddle and its ends in our DFT code, with the learned potential PET-MAD choosing the steps, 2 runs (146 atoms): 704 to 3,025 s each on 16 vCPUs (AMD EPYC, Intel Xeon).", "rev-vdW-DF2 relaxation of a slab in our DFT code (126 atoms): 84 s on 16 vCPUs (AMD EPYC).", "rev-vdW-DF2 single point on a slab in our DFT code, with a search for lower electronic states, 3 runs (126 to 146 atoms): 52 to 442 s each on 16 vCPUs (AMD EPYC).", "r²SCAN+rVV10 single point on a slab in our DFT code, with a search for lower electronic states, 2 runs (126 to 146 atoms): 276 to 325 s each on 16 vCPUs (AMD EPYC).", "optB88-vdW single point on a slab in our DFT code, with a search for lower electronic states, 2 runs (126 to 146 atoms): 80 to 91 s each on 16 vCPUs (AMD EPYC).", "RPBE single point on a slab in our DFT code, with a search for lower electronic states, 2 runs (126 to 146 atoms): 63 to 116 s each on 16 vCPUs (AMD EPYC, Intel Xeon).", "searches for saddles and their ends with a learned potential, and not DFT (146 atoms): 31 s on one shared H100.", "rev-vdW-DF2 force constants of an adsorbate by finite differences in our DFT code, 4 runs (146 atoms): 831 to 1,284 s each on 16 vCPUs (AMD EPYC, Intel Xeon)."]}